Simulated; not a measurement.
{"material": "amorphous HfSiO₄", "defect": "Sb in place of Si", "method": "These results are calculated by density functional theory, in the hybrid HSE06 unless a key names another functional. The film is modelled by 6 periodic cells, with no surface, which were chosen from 8 for a low energy, a wide gap and few dangling bonds. First the learned potential PET-MAD-S 1.6 quenched them from the melt at about 70 K/ps, with springs to keep hot anions from pairing. r²SCAN then aged each by keeping whichever of over 100 local disturbances lowered it, and r²SCAN+rVV10 relaxed it to zero stress. Plain r²SCAN then relaxed its atoms once more. Each site is a random Si atom of a cell. The film only relaxes about the defect, and isn't melted or annealed with it, so an impurity that was there during growth may be bonded otherwise. Our plane-wave PAW DFT code relaxed each charge at fixed volume and spin, first in r²SCAN (500 eV) from distorted starts and from the neighbouring charges' structures, and then in HSE06 (450 eV) from the best of those, at Γ. Spin–orbit coupling and zero-point motion are left out. Charged cells have Kumagai and Oba's correction, and vertical levels that of Gake et al., both in our own code, with the film's dielectric constants from perturbation theory in r²SCAN, at Γ in one to three of its cells.", "known_error": "In our tests, mostly on vacancies, H and main-group guests in oxides and nitrides, a site's thermodynamic level in HSE06 moved by 0.05 eV in VASP at the same structures (root mean square), by 0.2 in a cell four times as large, and by 0.2 with 60% more starts, which moved a mean of six sites by 0.1. Most hardly moved, and a few by 1 eV or more. Those starts moved HSE06's vertical levels by 0.4 eV, and formation energies in both HSE06 and r²SCAN by 0.2, apart from two sites in Si₃N₄. Where we compared them, HSE06's gaps of such cells lay from about 1.5 eV under measured ones (SiO₂ and AlN) to about 1 over (Nb₂O₅), so whether a level near an edge is in a real film's gap isn't settled.", "check_against_measurements": "In HSE06, eleven vertical levels in amorphous oxides were 0.9 eV from measured absorption, photoemission and detrapping energies (root mean square), which misses our bar of 0.6, though an absorption also has the attraction that these leave out. The error in a change was 1.2 eV, against 2.1 for predicting none. HSE06's thermodynamic levels in two silicate glasses failed against redox potentials in melts: under 80% of pairs were in order, and changes were worse than predicting none. A melt compensates each charge and these cells don't, and the errors follow the defect's charge, by about 1 eV for each unit.", "definitions": "A level is the Fermi level at which two relaxed charges are equal in energy, whatever barrier lies between them. A vertical level keeps the atoms of its first charge, and has no attraction between electron and hole. Each method's edges are its own highest filled and lowest empty levels of the same cell with nothing added. They can be tail states, and they and the film's own traps can lie on the miscoordinated atoms that a fast quench leaves. U is the level at which a charge gains an electron less that at which it loses one. It is given only at sites where every carrier is on or beside the defect, and the spin on the Sb changes in both steps with no bond between anions made or broken, so its mean needn't be the difference of the mean levels. A carrier counts as spread if under about half of it lies in a sphere of 15 atoms' volume. So small a cell can't hold a shallow, hydrogen-like state. A state with no unpaired electron is spin-restricted. Each method has its own state of each charge, which is the lowest that it found, except that one with a spread carrier has to be 0.7 eV lower to count, and one with a carrier trapped elsewhere 0.5 eV. Charges that weren't tried can be lower, as the film itself can trap further carriers. A bond is any contact within 0.45 Å of the covalent radii's sum that no third atom bridges at over 80°. Formation energies have the Fermi level at the method's own valence edge, and exchange atoms with rhombohedral Sb and Si. They leave out what the glass itself gained, where undoing the defect shows a gain. If the Sb held all the change, its formal valence would be the charge plus 4. An atom's spin or share is that in its Voronoi cell.", "charges_tried": ["+1", "0", "−1"], "site": "2 of 6", "place_angstrom": [7.13, 9.71, 6.02], "bonds_of_the_Si_that_was_there_in_r2scan": "O at 1.59, O at 1.61, O at 1.64, O at 1.65 Å", "the_host_cells_atoms_by_number_of_bonds_in_r2scan": {"Hf": {"5": 3, "6": 8, "7": 5, "8": 2}, "O": {"2": 35, "3": 32, "4": 5}, "Si": {"4": 18}}, "structure_before_relaxing_made_from_the_r2scan_host": {"lattice_angstrom": [[11.216, -0.168, -0.146], [-0.168, 11.274, -0.493], [-0.139, -0.49, 11.715]], "positions_angstrom": {"Hf1": [1.93, 1.25, 8.39], "Hf2": [2.91, 9.06, 1.54], "Hf3": [10.09, 8.39, 4.92], "Hf4": [0.16, 4.84, 1.02], "Hf5": [9.53, 5.81, 10.0], "Hf6": [2.87, 10.13, 9.76], "Hf7": [6.29, 4.38, 2.33], "Hf8": [3.73, 6.86, 9.02], "Hf9": [10.75, 9.46, 1.72], "Hf10": [5.75, 0.67, 1.84], "Hf11": [1.45, 8.65, 7.02], "Hf12": [9.83, 2.53, 3.53], "Hf13": [9.43, 9.12, 8.58], "Hf14": [6.83, 5.53, 8.17], "Hf15": [1.08, 7.36, 10.75], "Hf16": [6.08, 7.21, 0.32], "Hf17": [0.97, 0.13, 5.03], "Hf18": [6.47, 8.53, 9.3], "O19": [9.74, 5.62, 2.14], "O20": [7.27, 0.01, 6.18], "O21": [1.06, 9.47, 5.3], "O22": [1.35, 10.7, 2.19], "O23": [5.61, 6.73, 10.04], "O24": [9.31, 8.12, 2.23], "O25": [11.22, 6.27, -0.28], "O26": [7.49, 9.39, 7.6], "O27": [4.58, 8.04, 1.12], "O28": [2.6, 1.83, 1.89], "O29": [9.45, 2.21, 8.17], "O30": [4.78, 4.81, 3.42], "O31": [7.71, 4.03, 3.76], "O32": [6.89, 4.81, 6.34], "O33": [3.09, 2.79, 7.92], "O34": [0.94, 1.02, 6.74], "O35": [7.64, 3.45, 0.33], "O36": [2.51, 5.75, 4.5], "O37": [10.19, -0.3, 8.95], "O38": [7.93, 9.89, 9.94], "O39": [8.47, 1.25, 4.09], "O40": [7.17, 4.47, 9.86], "O41": [9.7, 3.88, 11.03], "O42": [3.83, 0.64, 9.33], "O43": [7.16, 6.43, 2.04], "O44": [5.62, 9.14, 5.75], "O45": [0.48, 1.97, 9.48], "O46": [6.55, 2.37, 5.43], "O47": [9.89, 2.95, 1.48], "O48": [4.76, 4.96, 8.35], "O49": [11.25, 4.01, 7.08], "O50": [0.69, 6.78, 6.68], "O51": [2.0, 0.77, -0.49], "O52": [8.05, 7.11, 8.97], "O53": [5.71, 2.35, 10.27], "O54": [11.26, 1.35, 3.76], "O55": [1.95, -0.84, 8.53], "O56": [7.51, 0.28, 1.08], "O57": [3.42, 7.96, 6.87], "O58": [9.55, 10.2, 0.39], "O59": [0.28, 7.05, 3.86], "O60": [8.51, 6.8, -0.02], "O61": [8.97, 4.82, 8.13], "O62": [2.76, 0.8, 4.42], "O63": [4.92, 6.66, 5.15], "O64": [4.0, 4.26, 5.93], "O65": [10.4, 7.92, 9.88], "O66": [4.52, 8.95, 9.31], "O67": [2.79, 6.28, 10.58], "O68": [2.41, 8.95, 11.32], "O69": [0.91, 8.43, 1.08], "O70": [9.02, 3.35, 5.86], "O71": [3.8, 10.9, 1.83], "O72": [0.2, 5.91, 9.16], "O73": [5.77, 7.29, 7.58], "O74": [6.1, 0.27, 3.76], "O75": [1.98, 8.13, 9.0], "O76": [10.45, 9.96, 3.64], "O77": [1.57, 5.7, 2.08], "O78": [9.32, 1.36, 10.7], "O79": [4.89, 0.57, -0.14], "O80": [2.42, 5.34, 7.86], "O81": [9.3, 6.49, 4.73], "O82": [10.82, 4.25, 3.93], "O83": [3.54, 2.85, -0.38], "O84": [6.97, 9.04, -0.13], "O85": [8.25, 8.99, 5.14], "O86": [5.72, 2.57, 1.97], "O87": [-0.79, 8.85, 7.06], "O88": [5.74, 5.06, 0.31], "O89": [2.63, 7.98, 3.17], "O90": [1.11, 3.29, 0.37], "Si91": [7.08, 0.92, 4.85], "Si92": [2.23, 2.15, 0.32], "Si93": [10.29, 5.73, 3.76], "Si94": [9.19, 3.06, 0.0], "Si95": [7.47, 3.69, 5.36], "Si96": [4.91, 7.8, 6.26], "Si97": [8.21, -0.95, 0.35], "Si98": [8.7, 6.79, 1.59], "Si99": [3.6, 4.21, 7.48], "Si100": [6.42, 3.61, 10.97], "Si101": [4.05, 5.35, 4.75], "Si102": [10.17, 1.27, 9.29], "Si103": [1.81, 6.64, 3.36], "Si104": [4.61, 1.87, -1.09], "Si105": [2.7, 0.56, 2.85], "Si106": [0.77, 5.55, 7.69], "Si107": [9.69, 3.58, 7.34], "Sb108": [7.13, 9.71, 6.02]}}, "gap_in_hse06_ev": 6.01, "gap_in_r2scan_ev": 4.84, "levels": [{"charges": "+1/0", "above_valence_edge_in_hse06_ev": 2.84, "below_conduction_edge_in_hse06_ev": 3.17, "above_valence_edge_in_r2scan_ev": 1.9}, {"charges": "0/−1", "above_valence_edge_in_hse06_ev": 2.49, "below_conduction_edge_in_hse06_ev": 3.52, "above_valence_edge_in_r2scan_ev": 1.69}, {"charges": "+1/−1", "above_valence_edge_in_hse06_ev": 2.66, "below_conduction_edge_in_hse06_ev": 3.35, "above_valence_edge_in_r2scan_ev": 1.8}], "vertical_levels": [{"from_charge": "+1", "to_charge": "0", "above_valence_edge_in_hse06_ev": 5.0, "below_conduction_edge_in_hse06_ev": 1.01}, {"from_charge": "0", "to_charge": "+1", "above_valence_edge_in_hse06_ev": 0.43, "below_conduction_edge_in_hse06_ev": 5.58}, {"from_charge": "0", "to_charge": "−1", "above_valence_edge_in_hse06_ev": 4.08, "below_conduction_edge_in_hse06_ev": 1.93}, {"from_charge": "−1", "to_charge": "0", "above_valence_edge_in_hse06_ev": 1.06, "below_conduction_edge_in_hse06_ev": 4.95}], "u_by_charge_in_hse06_ev": {"0": -0.36}, "states_in_hse06": [{"charge": "+1", "unpaired_electrons": 0, "lowest_of_the_charges_tried_at_fermi_levels": "below 2.66 eV", "formation_energy_in_r2scan_ev": 4.59, "correction_included_in_hse06_ev": 0.35, "bonds_of_the_added_Sb": "O at 1.81, O at 1.84, O at 1.86, O at 1.88 Å", "unpaired_electrons_tried_in_either_method": [0], "starts": {"HSE06": 1, "r²SCAN": 9}, "largest_force_ev_per_angstrom": 0.027, "relaxed_positions_of_atoms_that_moved_over_0.15_angstrom": {"Hf3": [10.26, 8.3, 4.94], "O20": [7.24, 0.32, 6.18], "O39": [8.38, 1.35, 3.97], "O44": [5.31, 9.18, 5.66], "O46": [6.47, 2.55, 5.3], "O85": [8.3, 8.9, 4.86], "Si91": [6.99, 1.12, 4.74], "Sb108": [7.08, 9.76, 5.89]}}, {"charge": "0", "unpaired_electrons": 1, "carriers": "on or beside the defect", "formation_energy_in_r2scan_ev": 6.49, "bonds_of_the_added_Sb": "O at 1.90, O at 1.94, O at 1.97, O at 2.00 Å", "atoms_with_most_spin": [{"atom": "Sb108", "spin": 0.43}, {"atom": "O44", "spin": 0.21, "from_the_added_atom_angstrom": 2.0, "bonds": "Si at 1.62, Sb at 2.00 Å"}, {"atom": "O85", "spin": 0.18, "from_the_added_atom_angstrom": 2.0, "bonds": "Sb at 1.97, Hf at 2.04, Hf at 2.20 Å"}, {"atom": "O20", "spin": 0.11, "from_the_added_atom_angstrom": 1.9, "bonds": "Si at 1.64, Sb at 1.90 Å"}], "unpaired_electrons_tried_in_either_method": [1], "starts": {"HSE06": 1, "r²SCAN": 17}, "largest_force_ev_per_angstrom": 0.023, "relaxed_positions_of_atoms_that_moved_over_0.15_angstrom": {"Hf1": [1.98, 1.26, 8.55], "Hf3": [10.6, 8.14, 5.29], "Hf6": [3.05, 10.17, 9.84], "Hf8": [3.69, 6.81, 9.18], "Hf9": [10.71, 9.38, 1.92], "Hf11": [1.77, 8.76, 7.14], "Hf13": [9.38, 9.14, 8.37], "Hf15": [0.97, 7.52, 10.76], "O20": [7.58, 0.08, 6.02], "O21": [1.36, 9.39, 5.32], "O22": [1.34, 10.63, 2.36], "O26": [7.21, 9.62, 7.78], "O28": [2.36, 1.74, 1.81], "O34": [1.09, 0.91, 6.85], "O37": [10.02, -0.25, 8.78], "O38": [8.1, 9.76, 10.0], "O39": [8.39, 1.35, 3.79], "O42": [3.98, 0.72, 9.38], "O44": [5.18, 9.16, 5.81], "O47": [10.03, 2.95, 1.4], "O50": [0.7, 6.84, 6.53], "O51": [2.05, 0.96, -0.76], "O53": [5.86, 2.3, 10.39], "O54": [11.17, 1.2, 3.89], "O55": [2.32, -0.8, 8.52], "O57": [3.46, 7.59, 7.08], "O58": [9.59, 10.25, 0.58], "O67": [2.65, 6.34, 10.7], "O68": [2.28, 9.13, 11.38], "O72": [0.12, 6.03, 9.05], "O73": [5.95, 7.29, 7.49], "O74": [6.13, 0.11, 3.77], "O76": [10.49, 9.7, 3.93], "O83": [3.69, 2.85, -0.22], "O85": [8.9, 8.72, 6.26], "O87": [-0.2, 8.94, 7.4], "O90": [1.22, 3.42, 0.19], "Si91": [7.13, 0.94, 4.7], "Si96": [4.87, 7.66, 6.32], "Sb108": [7.14, 9.5, 5.85]}}, {"charge": "−1", "unpaired_electrons": 0, "carriers": "on or beside the defect", "lowest_of_the_charges_tried_at_fermi_levels": "above 2.66 eV", "formation_energy_in_r2scan_ev": 8.18, "correction_included_in_hse06_ev": 0.01, "bonds_of_the_added_Sb": "O at 1.94, O at 2.04, O at 2.08, O at 2.14 Å", "other_minima": [{"uncorrected_energy_over_this_in_hse06_ev": 0.06, "unpaired_electrons": 0}], "unpaired_electrons_tried_in_either_method": [0, 2], "starts": {"HSE06": 2, "r²SCAN": 32}, "largest_force_ev_per_angstrom": 0.029, "relaxed_positions_of_atoms_that_moved_over_0.15_angstrom": {"Hf1": [1.98, 1.25, 8.55], "Hf3": [10.63, 8.18, 5.33], "Hf6": [3.06, 10.17, 9.84], "Hf8": [3.69, 6.79, 9.22], "Hf9": [10.71, 9.4, 1.91], "Hf11": [1.82, 8.74, 7.15], "Hf13": [9.38, 9.19, 8.3], "Hf15": [0.95, 7.54, 10.76], "O20": [7.52, -0.01, 6.03], "O21": [1.36, 9.41, 5.35], "O22": [1.35, 10.65, 2.35], "O26": [7.25, 9.48, 7.7], "O27": [4.6, 8.18, 1.05], "O28": [2.37, 1.75, 1.8], "O34": [1.08, 0.9, 6.85], "O37": [10.08, -0.22, 8.81], "O38": [8.09, 9.78, 9.96], "O39": [8.4, 1.33, 3.85], "O42": [3.98, 0.73, 9.39], "O44": [4.99, 9.24, 6.06], "O50": [0.73, 6.81, 6.53], "O51": [2.04, 0.97, -0.77], "O53": [5.85, 2.3, 10.42], "O54": [11.18, 1.23, 3.91], "O55": [2.34, -0.8, 8.53], "O57": [3.41, 7.43, 7.14], "O58": [9.59, 10.27, 0.56], "O67": [2.62, 6.35, 10.74], "O68": [2.26, 9.16, 11.39], "O72": [0.11, 6.03, 9.05], "O74": [6.14, 0.12, 3.75], "O75": [2.07, 8.21, 9.13], "O76": [10.54, 9.71, 3.9], "O80": [2.3, 5.26, 7.96], "O81": [9.44, 6.55, 4.77], "O83": [3.67, 2.88, -0.23], "O85": [9.05, 8.92, 6.24], "O87": [-0.12, 8.88, 7.49], "O90": [1.2, 3.42, 0.21], "Si96": [4.81, 7.7, 6.39], "Sb108": [7.1, 9.35, 5.66]}}]}